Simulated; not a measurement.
{"conductor": "CoSi (B20)", "space_group": "P2_13 (198)", "shape": "a free-standing (111) film whose faces are the two unlike sides of one cut, with the upper ending in Co that, as cut, lies 0.71 Å above the next layer, of Si", "atoms_in_the_bare_cut's_repeat": "Co12Si12", "cover_on_the_upper_face": "H", "nominal_thickness_nm_at_r²SCAN's_lattice": 0.76, "series": ["The (111) films of CoSi (B20) whose faces are the two unlike sides of one cut, with the upper ending in Co that, as cut, lies 0.71 Å above the next layer, of Si, with H on the upper face", "Covers on the 0.76 nm (111) film of CoSi (B20) whose faces are the two unlike sides of one cut, with the upper ending in Co that, as cut, lies 0.71 Å above the next layer, of Si"], "about": "The ballistic conductance counts the channels that are open along the current, with the atoms at rest. It's the most that this perfect periodic structure could pass, with ideal contacts, and isn't a resistivity: a real line conducts far less once it's longer than a mean free path, and roughness can scatter its surface's states most.", "method": "Plane-wave PAW DFT in VASP, in r²SCAN, PBEsol and RPBE, at 450 eV, with the datasets H, Si and Co, about 13 Å of vacuum and no dipole correction. The structure is r²SCAN's, and in PBEsol and RPBE it's scaled evenly to that method's own bulk volume, without being relaxed again. The self-consistent run, which gives the work function, has a Gaussian smearing of 0.06 eV, and k-points that span 60 Å or more. In its fixed potential we took the bands and their slopes at 68 k-points in r²SCAN. Our own script then continued each level linearly across its cell of that mesh, found the chemical potential at 300 K, and averaged the number of open channels over the electrons' energies. The bulk's values are calculated likewise, along the same direction. The nominal thickness is that of a layer that holds the conductor's atoms at the bulk's mean volume for an atom. The adsorption energy is over the bare film and half of a molecule of H2, at 0 K and with no zero-point energy, so a negative one binds. 1 fΩ m² is 10⁻¹⁵ Ω m², and one quantum is 77.5 µS.", "structure_found_by": "It's a flat cut through the crystal. It keeps r²SCAN's bulk lattice along its plane, in the shortest repeat. PBEsol relaxed all its atoms, both as cut and from a shaken start with no symmetry. The shaken one ended no lower, to within 8 meV, so r²SCAN then relaxed the other. Longer repeats and other packings weren't searched, so it needn't be the lowest form, and a real film might reconstruct or break up. One H atom in each repeat was then set on the upper face at 6 places in turn, and the whole film was shaken and relaxed in PBEsol. Those ended up to 1.02 eV apart, and r²SCAN relaxed the lowest, in any symmetry that it nearly had and that cost it no energy. Other coverages, other orders and starts beneath the face weren't tried. The cover has one atom in each repeat of the bare film, or 3.0 per nm². It's perfectly ordered, so it changes the bands but scatters nothing. Its atoms lie 6.2 Å apart, in rows that are 5.4 Å apart and run at 60° to [10-1] and 30° to [1-21]. r²SCAN's relaxation has 0.1 eV of smearing, and k-points that span 40 Å or more. With those it also tried a start with parallel moments and one with mixed signs. The cell is 0.394 eV lower with moments, so it was relaxed again with them, and the other methods start from those. Each method's final run also started from larger moments, whose state is taken, with no further relaxation, if it's over 3 meV lower. Another magnetic order may be lower still. The bare film, with which it's compared, is magnetic.", "tests": "Our sums gave free electrons' exact conductance within 1% in one, two and three dimensions, but they can miscount at a node or a small gap, usually upwards, unless the mesh there is very fine. Several metals' bulk conductances are within about 1% of those that a second code, our DFT code, gave by another method, and CoSi's and CuAl2's within 3%. A finer mesh moved most tested bulks' by at most about 1%. In seven films, of Cu, Ru, Mo, NiAl, MoP, CoSi and NbAs, a cutoff of 600 eV, 5 Å more vacuum, denser k-points or a finer mesh for the bands moved r²SCAN's conductance by at most 1.1%, its excess energy by 0.4% and its work function by 0.03 eV (0.7%). ", "lab_check": "The conductance hasn't been checked against measurements. The work functions missed our check, on 24 clean faces of ten elements, in films of 1.5 nm or more, against Derry, Kern and Worth's recommended values (as arXiv:1902.07811 quotes them). On average r²SCAN's were 0.28 eV (5.9%) off, PBEsol's 0.20 eV (4.2%) and RPBE's 0.41 eV (8.7%), mostly too low, where our mark was 5%. Their changes between faces were 38 to 43% off, against a mark of 35%, though about 89% had the right sign.", "doubts": ["Some of these results are doubtful; see the notes after them."], "results": {"r²SCAN": {"ballistic_conductance_along": {"[10-1]": {"in_quanta_of_2e2_over_h_per_nm_of_width": 0.625, "per_area_of_the_cross_section_per_fOhm_m2": 0.0638, "the_bulk's_per_fOhm_m2": 0.0659, "over_the_bulk's": 0.968, "over_the_bare_film's": 0.348, "quanta_with_the_chemical_potential_shifted_by_eV": {"-0.2": 1.72, "-0.1": 1.43, "+0.1": 0.754, "+0.2": 2.02}, "percent_in_the_up_spin": 99, "conductivity_over_the_bulk's_if_all_states_had_one_lifetime": 1.05}, "[1-21]": {"in_quanta_of_2e2_over_h_per_nm_of_width": 0.618, "per_area_of_the_cross_section_per_fOhm_m2": 0.0631, "the_bulk's_per_fOhm_m2": 0.0665, "over_the_bulk's": 0.949, "over_the_bare_film's": 0.348, "quanta_with_the_chemical_potential_shifted_by_eV": {"-0.2": 1.71, "-0.1": 1.43, "+0.1": 0.757, "+0.2": 2.01}, "percent_in_the_up_spin": 99, "conductivity_over_the_bulk's_if_all_states_had_one_lifetime": 1.05}}, "density_of_states_at_the_chemical_potential_per_eV_and_atom_of_the_conductor": 0.106, "the_bulk's_density_of_states": 0.141, "mean_of_the_two_faces'_work_functions_eV": 4.83, "adsorption_energy_eV_per_atom": -0.42, "moments_in_the_atoms'_spheres_muB": {"least": -0.24, "most": 0.85, "sum": 5.25}}, "PBEsol": {"lengths_scaled_by": 1.0007, "ballistic_conductance_along": {"[10-1]": {"in_quanta_of_2e2_over_h_per_nm_of_width": 2.14, "per_area_of_the_cross_section_per_fOhm_m2": 0.218, "the_bulk's_per_fOhm_m2": 0.0761, "over_the_bulk's": 2.87, "over_the_bare_film's": 0.777, "quanta_with_the_chemical_potential_shifted_by_eV": {"-0.2": 2.92, "-0.1": 3.13, "+0.1": 2.23, "+0.2": 1.99}, "percent_in_the_up_spin": 44}, "[1-21]": {"in_quanta_of_2e2_over_h_per_nm_of_width": 2.14, "per_area_of_the_cross_section_per_fOhm_m2": 0.219, "the_bulk's_per_fOhm_m2": 0.0768, "over_the_bulk's": 2.84, "over_the_bare_film's": 0.767, "quanta_with_the_chemical_potential_shifted_by_eV": {"-0.2": 2.97, "-0.1": 3.15, "+0.1": 2.21, "+0.2": 1.98}, "percent_in_the_up_spin": 44}}, "density_of_states_at_the_chemical_potential_per_eV_and_atom_of_the_conductor": 0.66, "the_bulk's_density_of_states": 0.159, "mean_of_the_two_faces'_work_functions_eV": 4.85, "adsorption_energy_eV_per_atom": -0.85, "moments_in_the_atoms'_spheres_muB": {"least": -0.04, "most": 0.2, "sum": 0.55}}, "RPBE": {"lengths_scaled_by": 1.0161, "ballistic_conductance_along": {"[10-1]": {"in_quanta_of_2e2_over_h_per_nm_of_width": 2.43, "per_area_of_the_cross_section_per_fOhm_m2": 0.244, "the_bulk's_per_fOhm_m2": 0.0755, "over_the_bulk's": 3.23, "over_the_bare_film's": 0.911, "quanta_with_the_chemical_potential_shifted_by_eV": {"-0.2": 1.58, "-0.1": 2.15, "+0.1": 2.62, "+0.2": 1.64}, "percent_in_the_up_spin": 54}, "[1-21]": {"in_quanta_of_2e2_over_h_per_nm_of_width": 2.38, "per_area_of_the_cross_section_per_fOhm_m2": 0.239, "the_bulk's_per_fOhm_m2": 0.0762, "over_the_bulk's": 3.13, "over_the_bare_film's": 0.897, "quanta_with_the_chemical_potential_shifted_by_eV": {"-0.2": 1.59, "-0.1": 2.12, "+0.1": 2.58, "+0.2": 1.61}, "percent_in_the_up_spin": 54}}, "density_of_states_at_the_chemical_potential_per_eV_and_atom_of_the_conductor": 0.614, "the_bulk's_density_of_states": 0.172, "mean_of_the_two_faces'_work_functions_eV": 4.66, "adsorption_energy_eV_per_atom": -0.43, "moments_in_the_atoms'_spheres_muB": {"least": -0.15, "most": 0.59, "sum": 2.84}}, "PBEsol+SOC": {"no_result": "It's magnetic in PBEsol, and we added spin–orbit coupling only where there are no moments."}}, "agreement_on_the_conductance_per_area": {"[10-1]": {"range_across_methods_as_percent_of_their_mean": 103, "it_is": "above the bulk's in some methods, and below it in others"}, "[1-21]": {"range_across_methods_as_percent_of_their_mean": 101, "it_is": "above the bulk's in some methods, and below it in others"}}, "inside_the_film": {"about": "In r²SCAN. The shares of the conductance along [10-1] weigh each state by its projections on the atoms' spheres, which favour d orbitals.", "layers": 12, "spacings_of_the_top_layers_in_the_bulk_and_here_A": [[0.71, 0.498], [0.764, 0.761], [0.819, 0.882]], "the_cover": {"atoms_per_nm2": 3.0, "height_over_the_conductor's_highest_atom_A": -0.5, "bonds_within_1.25_times_its_shortest_A": {"Co": [1.71, 1.71, 1.71]}, "percent_of_the_conductance": 0.1}, "percent_of_the_conductance_by_layer_from_the_top": [["Co", 5.8], ["Si3", 2.1], ["Co3", 28.4], ["Si", 0.6], ["Co", 7.0], ["Si3", 2.0], ["Co3", 17.3], ["Si", 0.9], ["Co", 7.0], ["Si3", 2.6], ["Co3", 23.7], ["Si", 2.7]]}, "structure_in_r²SCAN": {"repeat_A": [[6.1989, 0.0, 0.0], [3.0995, 5.3684, 0.0]], "currents'_directions": {"[10-1]": [1.0, 0.0, 0.0], "[1-21]": [0.0, -1.0, 0.0]}, "atoms_A": [["Si", 6.201, 3.586, 7.545], ["Co", 2.489, 0.401, 8.453], ["Co", 4.617, 1.963, 8.453], ["Co", 2.2, 3.026, 8.453], ["Si", 6.743, 1.458, 8.902], ["Si", 7.773, 5.12, 8.902], ["Si", 4.087, 4.181, 8.902], ["Co", 6.201, 3.586, 9.906], ["Si", 3.102, 1.797, 10.096], ["Co", 2.423, 4.006, 10.879], ["Co", 1.528, 0.104, 10.879], ["Co", 5.355, 1.28, 10.879], ["Si", 6.782, 5.05, 11.659], ["Si", 4.643, 3.357, 11.659], ["Si", 7.178, 2.351, 11.659], ["Co", 3.102, 1.797, 12.34], ["Si", 0.002, 0.007, 12.575], ["Co", 5.495, 2.228, 13.457], ["Co", 7.731, 3.653, 13.457], ["Co", 5.379, 4.877, 13.457], ["Si", 3.668, 3.318, 14.218], ["Si", 1.501, 1.526, 14.218], ["Si", 4.136, 0.546, 14.218], ["Co", 0.002, 0.007, 14.716], ["H", 6.201, 3.586, 14.215]], "their_moments_muB": [0.02, 0.85, 0.85, 0.85, -0.04, -0.04, -0.04, 0.83, -0.03, 0.61, 0.61, 0.61, 0.0, 0.0, 0.0, 0.58, -0.02, -0.24, -0.24, -0.24, 0.0, 0.0, 0.0, 0.31, 0.0]}, "notes_on_the_results": {"doubts": ["It has moments in r²SCAN, unlike the bulk in these runs. r²SCAN tends to overestimate a metal's moments, so they may be too large or spurious.", "The methods differ by over half on the largest moment, which is part of their spread.", "In r²SCAN the conductance changes by over half within 0.1 eV of the chemical potential, so a small error in the levels would move it much."]}, "run_times": ["r²SCAN relaxation of a bulk crystal, in VASP, 2 runs (8 atoms): 38 to 70 s each on 16 vCPUs (AMD EPYC).", "r²SCAN bands of a bulk crystal, in VASP (8 atoms): 986 s on 32 vCPUs (Intel Xeon).", "PBEsol relaxation of a bulk crystal, in VASP, 2 runs (8 atoms): 15 to 37 s each on 16 vCPUs (AMD EPYC).", "PBEsol bands of a bulk crystal, in VASP (8 atoms): 560 s on 32 vCPUs (AMD EPYC).", "RPBE relaxation of a bulk crystal, in VASP, 2 runs (8 atoms): 25 to 71 s each on 16 vCPUs (AMD EPYC).", "RPBE bands of a bulk crystal, in VASP (8 atoms): 476 s on 32 vCPUs (Intel Xeon).", "PBEsol bands with spin–orbit coupling of a bulk crystal, in VASP (8 atoms): 2,521 s on 32 vCPUs (AMD EPYC).", "PBEsol relaxation of a film, in VASP, 9 runs (24 to 25 atoms): 144 to 2,603 s each on 32 vCPUs (AMD EPYC, Intel Xeon).", "r²SCAN relaxation of a film, in VASP, 4 runs (24 to 25 atoms): 432 to 1,392 s each on 32 vCPUs (AMD EPYC, Intel Xeon).", "r²SCAN single point of a film, in VASP, 7 runs (24 to 25 atoms): 641 to 2,561 s each on 32 vCPUs (AMD EPYC, Intel Xeon).", "r²SCAN relaxation of a film, in VASP, which ended unfinished, 2 runs (24 to 25 atoms): 2,216 to 3,147 s each on 32 vCPUs (AMD EPYC, Intel Xeon).", "r²SCAN bands of a film, in VASP, 2 runs (24 to 25 atoms): 4,336 to 6,684 s each on 32 vCPUs (AMD EPYC).", "r²SCAN single point of a bulk crystal, in VASP (8 atoms): 308 s on 16 vCPUs (AMD EPYC).", "PBEsol bands of a film, in VASP, 2 runs (24 to 25 atoms): 1,716 to 1,896 s each on 32 vCPUs (AMD EPYC, Intel Xeon).", "PBEsol single point of a film, in VASP, 3 runs (24 to 25 atoms): 480 to 610 s each on 32 vCPUs (AMD EPYC, Intel Xeon).", "PBEsol single point of a bulk crystal, in VASP (8 atoms): 90 s on 16 vCPUs (Intel Xeon).", "RPBE bands of a film, in VASP, 2 runs (24 to 25 atoms): 1,577 to 1,721 s each on 32 vCPUs (AMD EPYC, Intel Xeon).", "RPBE single point of a film, in VASP, 3 runs (24 to 25 atoms): 449 to 718 s each on 32 vCPUs (AMD EPYC, Intel Xeon).", "RPBE single point of a bulk crystal, in VASP (8 atoms): 104 s on 16 vCPUs (Intel Xeon).", "PBEsol relaxation of a film, in VASP, which ended unfinished (25 atoms): 2,498 s on 32 vCPUs (AMD EPYC).", "r²SCAN relaxation of a molecule, in VASP, 2 runs (2 atoms): 26 to 31 s each on 16 vCPUs (AMD EPYC).", "r²SCAN single point of a molecule, in VASP (2 atoms): 12 s on 16 vCPUs (AMD EPYC).", "PBEsol relaxation of a molecule, in VASP, 2 runs (2 atoms): 6 to 11 s each on 16 vCPUs (AMD EPYC, Intel Xeon).", "PBEsol single point of a molecule, in VASP (2 atoms): 7 s on 16 vCPUs (AMD EPYC).", "RPBE relaxation of a molecule, in VASP, 2 runs (2 atoms): 6 to 25 s each on 16 vCPUs (AMD EPYC).", "RPBE single point of a molecule, in VASP (2 atoms): 8 s on 16 vCPUs (AMD EPYC)."]}